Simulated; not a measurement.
{"formula": "BaNi2In8O15", "space_group": "Cmc2_1", "property": "magnetic ground state among collinear orders", "method": {"name": "r²SCAN+U (U = 2.4 eV on Ni)", "program": "dft", "known_error": "On oxides and halides with a U in our tests, it told rightly whether a magnet has a net moment or is an antiferromagnet in 158 of 184, missed measured ordered moments by 0.3 μB on average, and gave an order to 10 of 11 that really have none. Its competing phases and elements may have used any of our builds. Put on one zero, their energies agreed within 0.13 meV per atom in nine of ten, but about one magnetic run in fifty ended in another state."}, "notes": ["The moments are spins alone, and a site's is that within a sphere whose radius is about 0.4 of its atom's shortest bond.", "A label such as O6 counts that element's sites, in the structure's order.", "In our tests on oxides of divalent Mn or Ni, the gap in r²SCAN with a U was mostly too narrow, by up to 1.8 eV."], "caution": "Some of these results are doubtful; see the notes after them.", "values": {"magnetic_order": "antiferromagnetic", "kind_of_order_is_decided_in_this_method": true, "net_moment_μB_per_formula_unit": 0.0, "site_moments_μB": {"Ni": [1.69, -1.69], "O6": [0.05, -0.05], "O7": [0.04, -0.04], "O8": [0.04, -0.04]}, "list_of_orders": [{"order": "the ground state's order (spins opposed in all of the Ni–Ni pairs at 5.35 Å, all at 5.55 Å and all at 6.01 Å)", "energy_meV_per_magnetic_atom": -1.6}, {"order": "spins opposed in all of the Ni–Ni pairs at 5.35 Å, none at 5.55 Å and all at 6.01 Å", "energy_meV_per_magnetic_atom": -1.6}, {"order": "spins opposed in half of the Ni–Ni pairs at 5.35 Å, none at 5.55 Å and all at 6.01 Å", "energy_meV_per_magnetic_atom": -1.5}, {"order": "spins opposed in none of the Ni–Ni pairs at 5.35 Å, none at 5.55 Å and all at 6.01 Å", "energy_meV_per_magnetic_atom": -1.3}, {"order": "parallel spins", "energy_meV_per_magnetic_atom": 0}]}, "structure": {"cell": {"a": 12.256, "b": 11.106, "c": 9.947}, "sites": [["Ba", "4a", 0, 0.2147, 0.004], ["Ni", "8b", 0.2453, 0.089, 0.0936], ["In", "4a", 0, 0.0641, 0.345], ["In", "4a", 0, 0.4424, 0.6213], ["In", "8b", 0.1314, 0.1637, 0.6288], ["In", "8b", 0.1312, 0.329, 0.3327], ["In", "8b", 0.2354, 0.4134, 0.8682], ["O", "4a", 0, 0.1067, 0.7524], ["O", "4a", 0, 0.2386, 0.4743], ["O", "4a", 0, 0.386, 0.2084], ["O", "8b", 0.1298, 0.0116, 0.4877], ["O", "8b", 0.1303, 0.1558, 0.2341], ["O", "8b", 0.1285, 0.34, 0.7172], ["O", "8b", 0.1275, 0.4749, 0.4763], ["O", "8b", 0.2452, 0.4365, 0.2254], ["O", "8b", 0.2471, 0.2502, 0.4812]], "relaxed_in": "r²SCAN+U (U = 2.4 eV on Ni)", "starting_structure": "a calculated one from the Materials Project"}, "ground_state": {"method": "r²SCAN+U", "program": "dft", "energy_above_hull_meV_per_atom": 21}, "notes_on_the_results": {"notes": ["By their coarse meshes of k-points, the list's energies can be several meV off.", "Spins are opposed in all of the Ni–Ni pairs at 5.35 Å and in all at 5.55 Å. The spins form (110) layers 1.5 to 2.7 Å apart, two up and two down.", "This is the lowest state found from 17 collinear starts. The list's distances and energies, per Ni, are from rougher runs with fewer k-points, on the structure relaxed from parallel spins. With the full k-points, and relaxed only where that promised a gain, this state lies 1.6 meV per Ni below parallel spins. Relaxing this order promised next to no gain, so its structure is the one to which the parallel start relaxed. The list leaves out further states, from −1.3 up."]}}